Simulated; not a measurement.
{"formula": "HfNF", "space_group": "P2_1/c", "property": "dielectric response", "method": {"name": "r²SCAN perturbation theory, at 0 K", "program": "dft"}, "notes": ["The indices and the reflectance, at normal incidence, hold well below the gap and above the vibrations, and the polarisability is by Clausius and Mossotti's relation. A single permittivity is a mean over directions, and the single index and the reflectance follow from the mean electronic permittivity. The principal indices are listed lowest first, and the birefringence is their spread.", "Tensors have x along a and y in the plane of a and b, and a Born tensor is that of the atom at its site's listed position, with a row for each direction of the field.", "The listed frequencies are harmonic, at Γ and transverse, with each degenerate set given once. Stability away from Γ wasn't calculated.", "The values leave out spin–orbit coupling.", "The remaining notes are on the crystal's structure and ground state.", "The gap in r²SCAN is typically 20 to 30% too narrow, by our tests."], "caution": "Some of these results are doubtful; see the notes after them.", "structure": {"cell": {"a": 5.315, "b": 5.29, "c": 5.367, "beta": 99.92}, "sites": [["Hf", "4e", 0.1781, 0.0198, 0.2843], ["N", "4e", 0.0378, 0.747, 0.5086], ["F", "4e", 0.4518, 0.1658, 0.6632]], "relaxed_in": "r²SCAN", "starting_structure": "a calculated one, made by putting other elements into a structure from the Materials Project or the Crystallography Open Database and relaxing it with the learned potential PET-OMat"}, "values": {"static_permittivity": 21.2, "electronic_permittivity": 5.18, "ionic_permittivity": 16.0, "refractive_index": 2.28, "principal_refractive_indices": [1.875, 2.435, 2.47], "birefringence": 0.595, "reflectance_below_the_gap": 0.152, "electronic_polarisability_Å3_per_formula_unit": 5.17, "static_permittivity_tensor": [[8.28, 0, -2.58], [0, 31.5, 0], [-2.58, 0, 23.7]], "electronic_permittivity_tensor": [[3.59, 0, -0.41], [0, 6.1, 0], [-0.41, 0, 5.85]], "born_charges_e": [{"site": "Hf", "mean": 4.86, "tensor": [[3.5, 0.07, -0.27], [-0.27, 5.75, -0.09], [-0.29, -0.14, 5.33]]}, {"site": "N", "mean": -3.39, "tensor": [[-1.48, -0.09, 0.53], [0.06, -4.45, 0.09], [0.51, 0.61, -4.22]]}, {"site": "F", "mean": -1.47, "tensor": [[-2.02, 0.54, -0.26], [0.61, -1.3, -0.28], [-0.22, -0.29, -1.1]]}], "infrared_active_frequencies_cm-1": [112, 116, 139, 176, 226, 242, 268, 329, 369, 416, 428, 465, 493, 641, 838], "permittivity_that_each_adds": [2.91, 4.25, 0.1, 0.11, 0.19, 0.34, 0.29, 0.27, 1.13, 2.39, 1.04, 0.99, 1.88, 0.07, 0.03], "other_optical_frequencies_cm-1": [103, 120, 132, 143, 172, 223, 234, 247, 249, 320, 322, 376, 447, 478, 494, 702, 725, 839], "highest_polar_longitudinal_frequency_cm-1": 854}, "ground_state": {"method": "r²SCAN", "program": "dft", "energy_above_hull_meV_per_atom": 0, "magnetic_order": "none"}, "notes_on_the_results": {"notes": ["The k-mesh may be coarse for the vibrations. It wasn't refined further, since a small error in their forces would change the static permittivity by under 4%.", "Of the 16.0 that the ions add to the mean permittivity, 4.25 comes from the vibration at 116 cm⁻¹ (kinetic energy 66% F and 33% Hf), 2.91 from that at 112 cm⁻¹ (90% F) and 2.39 from that at 416 cm⁻¹ (87% N). The polar vibrations' mean frequency, weighted by what each adds and taken over inverse squares, is 161 cm⁻¹.", "The lowest optical vibration's kinetic energy is 69% F and 30% Hf, and the highest one's 99% N.", "The structure's symmetry forbids piezoelectricity."], "on_the_method": {"known_error": "In our tests against measurements, in r²SCAN, electronic permittivities over 5, in transition metals' compounds, were typically 16% too high (12 crystals), and static ones from 20 to 40 were 16% off (20, mostly measured at room temperature)."}}, "run_times": {"this_property": ["r²SCAN DFPT Γ-point phonons, permittivity and Born charges with their ground state (12 atoms, 72 k-points, further k-points of its own for the field's response): 36 s on 16 vCPUs (AMD EPYC)."]}}